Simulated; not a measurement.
{"formula": "LiSrBO3", "space_group": "P2_1/c", "property": "the band gap as a Kohn–Sham gap plus an explicit derivative discontinuity", "method": {"name": "the GLLB-SC potential, starting from the crystal as relaxed in r²SCAN", "program": "GPAW 26.7.0", "run_in": "GLLB-SC", "in_general": "Kuisma and colleagues' potential (2010) models exact exchange, and jumps when an electron is added. It runs self-consistently on the ground state's structure, in any antiferromagnetic order, without spin–orbit coupling. Against measured gaps (Tran and Blaha's list, 2017), at measured cells, ours err by 0.35 eV without bias for 29 common s–p semiconductors. They average 0.8 eV too high for 19 wide-gap insulators, and 0.9 too low for four copper(I) compounds. GPAW gives the levels and the discontinuity, and our own scripts find the band edges. Any check in JDFTx uses pseudopotentials from an atomic solver of our own, since it can't read GPAW's files."}, "structure": {"cell": {"a": 6.478, "b": 6.699, "c": 7.682, "beta": 122.64}, "sites": [["Li", "4e", 0.0915, 0.0918, 0.1937], ["Sr", "4e", 0.3347, 0.6238, 0.135], ["B", "4e", 0.2359, 0.135, 0.9256], ["O", "4e", 0.0582, 0.1123, 0.7168], ["O", "4e", 0.2574, 0.5098, 0.5621], ["O", "4e", 0.3851, 0.1997, 0.4924]], "relaxed_in": "r²SCAN", "starting_structure": "a measured one from the Crystallography Open Database"}, "values": {"band_gap_in_GLLB-SC_in_eV": 8.33, "excess_of_the_least_direct_gap_over_the_band_gap_in_GLLB-SC_in_eV": 0.2}, "notes_on_the_results": {"notes": ["Band gap in GLLB-SC, by GPAW, on the structure that r²SCAN gave: 8.33 eV, indirect, from the zone-boundary point k = (0.5, 0, 0) to Γ. The least direct gap is 8.53 eV, at a point near k = (0.02, 0, 0.06). Here k is in the reciprocal axes of the conventional cell.", "The Kohn–Sham levels lie 6.02 eV apart, and the derivative discontinuity raises the empty ones by 2.31 eV.", "Band gap in r²SCAN itself, by our DFT code in the ground state: 5.16 eV, indirect, from the zone-boundary point k = (0.5, 0, 0) to Γ."]}, "run_times": {"this_calculation": ["GPAW, GLLB-SC ground state and band-edge search (24 atoms, 36 k-points): 6.8 min on 16 vCPUs (AMD EPYC)."]}}